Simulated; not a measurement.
{"formula": "SrSe2", "space_group": "I4/mcm", "property": "lattice thermal conductivity", "of": {"temperature_K": 300}, "method": {"name": "the phonons' Boltzmann equation with three-phonon, four-phonon and isotope scattering, and wave-like tunnelling between branches, on forces from r²SCAN+rVV10", "program": "The DFT code, phono3py 4.13 and FourPhonon 1.3, with our own scripts for the force constants", "known_error": "In our test of r²SCAN near 300 K on 44 crystals that are bonded in three dimensions, it lay typically 13% above single crystals' measured values and 50% above polycrystals', and one in ten was off by a factor of 2."}, "notes": ["The conductivity is a mean over directions, for the perfect lattice as it is at 0 K, whether or not that survives to this temperature.", "The force constants were fitted to the forces in 108 randomly displaced supercells, with Born charges found by perturbation theory with r²SCAN.", "The strongest bonds set the cubic forces' share, which says little of a loosely held atom.", "The carriers' medians are weighted by the heat that each mode carries, and that of the free path needn't be the product of the other two. These medians follow whichever modes still carry the heat, so more scattering can raise them.", "Branches are counted from the lowest at each wavevector.", "The phonons' mesh has 2,178 wavevectors, and a listed mode's share of the heat is that of all its equivalent wavevectors together. The modes nearest Γ also stand for the longer waves that the mesh misses, so their shares, and those of the lowest frequencies, depend on the mesh.", "Tunnelling between branches is in the conductivity, and is left out of the shares of the heat and of the medians.", "Wavevectors q are in the reciprocal axes of the conventional cell."], "caution": "The crystal's structure or ground state is in some doubt; see the notes after the results.", "values": {"conductivity_W_per_m_K": 3.3, "conductivity_by_axis_W_per_m_K": {"a": 3.5, "b": 3.5, "c": 2.9}, "isotopically_pure_conductivity_W_per_m_K": 3.3, "conductivity_in_100_nm_grains_W_per_m_K": 2.6, "conductivity_by_axis_within_one_100_nm_grain_W_per_m_K": {"a": 2.7, "b": 2.7, "c": 2.2}, "frequency_below_which_heat_is_carried_in_100_nm_grains_cm-1": {"50%": 70, "90%": 122}, "percent_of_heat_by_the_lowest_three_branches_in_100_nm_grains": 50, "lattice_thermal_diffusivity_mm2_per_s": 2.2, "isochoric_heat_capacity_MJ_per_m3_K": 1.46, "heat_carriers": {"median_free_path_nm": 13, "median_speed_km_per_s": 2.1, "median_lifetime_ps": 6.2, "percent_of_heat_capacity_that_carries_half_the_heat": 3.4}, "frequency_below_which_heat_is_carried_cm-1": {"50%": 61, "90%": 115}, "percent_of_heat_by_frequency_cm-1": {"0 to 20": 13, "20 to 40": 17, "40 to 60": 20, "60 to 80": 18, "80 to 100": 13, "100 to 120": 10, "120 to 140": 5, "over 140": 3}, "percent_of_heat_by_branch": {"1": 17, "2": 20, "3": 21, "4": 7, "5": 5, "6": 4, "7 to 18": 25}, "modes_that_carry_the_most_heat": [{"branch": 3, "at": "q = (1/11, 0, 0)", "equivalent_wavevectors": 4, "frequency_cm-1": 19, "speed_km_per_s": 4.0, "lifetime_ps": 65, "percent_of_heat": 2.9}, {"branch": 1, "at": "q = (1/11, 0, 1/9)", "equivalent_wavevectors": 8, "frequency_cm-1": 15, "speed_km_per_s": 2.3, "lifetime_ps": 110, "percent_of_heat": 2.8}, {"branch": 3, "at": "q = (0, 0, 1/9)", "equivalent_wavevectors": 2, "frequency_cm-1": 19, "speed_km_per_s": 3.9, "lifetime_ps": 120, "percent_of_heat": 2.5}, {"branch": 2, "at": "q = (1/11, 0, 0)", "equivalent_wavevectors": 4, "frequency_cm-1": 15, "speed_km_per_s": 3.2, "lifetime_ps": 63, "percent_of_heat": 1.8}, {"branch": 3, "at": "q = (1/11, 1/11, 0)", "equivalent_wavevectors": 4, "frequency_cm-1": 32, "speed_km_per_s": 4.7, "lifetime_ps": 31, "percent_of_heat": 1.6}, {"branch": 3, "at": "q = (2/11, 1/11, 1/9)", "equivalent_wavevectors": 16, "frequency_cm-1": 50, "speed_km_per_s": 4.2, "lifetime_ps": 11, "percent_of_heat": 1.4}, {"branch": 3, "at": "q = (2/11, 1/11, 0)", "equivalent_wavevectors": 8, "frequency_cm-1": 48, "speed_km_per_s": 4.4, "lifetime_ps": 19, "percent_of_heat": 1.3}, {"branch": 3, "at": "q = (1/11, 0, 1/9)", "equivalent_wavevectors": 8, "frequency_cm-1": 26, "speed_km_per_s": 3.9, "lifetime_ps": 18, "percent_of_heat": 1.3}], "heat_capacity_weighted_anharmonic_linewidth_percent_of_frequency": 2.0, "cubic_forces_at_classical_thermal_displacements_percent_of_harmonic": 20, "four_phonon_percent_of_heat_carrying_phonons_scattering": 9, "tunnelling_percent_of_conductivity": 5}, "structure": {"cell": {"a": 6.425, "c": 7.945}, "sites": [["Sr", "4a", 0, 0, 0.25], ["Se", "8h", 0.1321, 0.6321, 0]], "relaxed_in": "r²SCAN+rVV10", "starting_structure": "a calculated one from the Alexandria database"}, "ground_state": {"method": "r²SCAN+rVV10", "program": "dft", "energy_above_hull_meV_per_atom": 6, "magnetic_order": "none"}, "notes_on_the_results": {"notes": ["The conductivity would be 10% higher without four-phonon scattering, and 2% lower in the relaxation-time approximation.", "Our own correction for the longest sound waves, which phono3py's mesh samples poorly, gives 7% of the conductivity.", "The grains' walls are taken to scatter every phonon. The conductivity in grains includes 0.15 W/(m K) of tunnelling, which was calculated again with the walls' scattering added to the modes' widths. The values by axis within one grain include tunnelling.", "Tunnelling isn't calculated again for the mean values without four-phonon scattering and with one isotope of each element, but is held at 0.15 W/(m K).", "By the fitted force constants, the lowest optical mode at Γ is 43 cm⁻¹, moving the atoms mostly perpendicular to c, with 80% of its kinetic energy on Se and 20% on Sr; and the lowest mode of the waves that double the cell, at q = (1/2, 1/2, 0), is 51 cm⁻¹, moving the atoms mostly perpendicular to c, with 61% of its kinetic energy on Sr and 39% on Se. A mode can be low because its atoms are heavy, so these shares needn't show which atom is held most loosely.", "A separate calculation of its harmonic spectrum, by frozen waves, found no imaginary mode at its own wavevectors.", "The remaining notes are on the crystal's structure and ground state.", "Learned potentials relaxed some other structures of this formula and put them higher, and DFT didn't calculate them, so one may still be lower.", "At its size, the gap in r²SCAN+rVV10 is typically 20 to 40% too narrow, by our tests, and can be under half the real one."]}, "run_times": {"this_property": ["Drawing of randomly displaced supercells: 1 s on 4 vCPUs (AMD EPYC).", "r²SCAN+rVV10 single point, 68 runs: from 7 s (30 atoms, 2×2×2 k-mesh) to 17 s (30 atoms, 12 k-points) on 16 vCPUs (AMD EPYC), summing to 12 min.", "r²SCAN+rVV10 single point, 44 runs: from 11 s (18 atoms, 12 k-points) to 27 s (30 atoms, 6 k-points) on 4 vCPUs, summing to 12 min.", "r²SCAN DFPT permittivity and Born charges with their ground state (6 atoms, 5×5×5 k-mesh, further k-points of its own for the field's response): 46 s on 4 vCPUs (Intel Xeon).", "phono3py and FourPhonon, phonon Boltzmann transport with three-phonon scattering and randomly sampled four-phonon processes, after a fit of force constants to given forces (6 atoms, 2,178 three-phonon q-points): 4.9 min on 16 vCPUs (AMD EPYC).", "Together these used 5.3 vCPU-hours."]}}